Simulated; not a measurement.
{"formula": "Zr6TiZn5", "space_group": "Cmmm", "property": "plasma frequency and Fermi velocity", "method": {"name": "r²SCAN", "program": "The DFT code and BoltzTraP2 26.3.1", "known_error": "In our tests on 28 metals, its plasma frequencies missed the measured ones by 13% in the median and were mostly too high, most of all in the magnets Fe and FeSn, at 1.7 and 2.6 times the measured."}, "notes": ["BoltzTraP2 interpolated the bands from 561 irreducible k-points. The sums over the Fermi surface are at 300 K, without spin–orbit coupling. The plasma frequency is Drude's, unscreened. All electrons are taken to have one mean free path λ, which isn't calculated. Correlations that make electrons heavier are left out.", "These are the figures of the magnetic order that is given, and can change much with that order.", "The remaining notes are on the crystal's structure and ground state.", "r²SCAN can give a metal moments that are too large, or that the real one lacks, and can choose the wrong order."], "structure": {"cell": {"a": 4.732, "b": 14.204, "c": 6.719}, "sites": [["Zr", "4k", 0, 0, 0.2574], ["Zr", "8n", 0, 0.3304, 0.2497], ["Ti", "2b", 0.5, 0, 0], ["Zn", "2c", 0.5, 0, 0.5], ["Zn", "4i", 0, 0.1585, 0], ["Zn", "4j", 0, 0.1665, 0.5]], "relaxed_in": "r²SCAN", "starting_structure": "a calculated one from the Alexandria database"}, "values": {"plasma_frequency_eV": 1.84, "rms_fermi_velocity_1e5_m_per_s": 2.05, "resistivity_times_mean_free_path_1e-16_ohm_m2": 32.1, "lowest_plasma_frequency_eV": 1.72, "highest_plasma_frequency_eV": 1.95, "resistivity_times_mean_free_path_along_best_axis_1e-16_ohm_m2": 29.2, "resistivity_times_mean_free_path_along_worst_axis_1e-16_ohm_m2": 36.0}, "ground_state": {"method": "r²SCAN", "program": "dft", "energy_above_hull_meV_per_atom": 21, "magnetic_order": "antiferromagnetic"}, "notes_on_the_results": {"notes": ["The plasma frequency is 1.95 eV along a, 1.83 along c and 1.72 along b, with a root mean square of 1.84. On their own k-mesh, these sums have 0.58 states per eV and atom at the Fermi level.", "The resistivity times λ is 29.2 × 10⁻¹⁶ Ω m² along a, 32.0 along c and 36.0 along b, with a harmonic mean of 32.1."]}, "run_times": {"this_property": ["r²SCAN single point with band energies, 8 runs (24 atoms, 192 k-points, spin-polarised): from 52 s (bands at 37 k-points) to 4.0 min (bands at 320 k-points) on 16 vCPUs (AMD EPYC), summing to 19 min.", "BoltzTraP2, band interpolation and Boltzmann transport, 4 runs (24 atoms): from 4 s (26 bands, 37 irreducible k-points) to 7 s (26 bands, 561 irreducible k-points) on 4 vCPUs (AMD EPYC), summing to 21 s.", "Together these used 5.2 vCPU-hours."]}}